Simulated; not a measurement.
{"molecule": "TaO2Cl", "what": "How chlorodioxotantalum ionises, takes up an electron and breaks into ions, in the gas", "formula": "ClO2Ta", "about": "Each species is calculated as one molecule in vacuum, in its lowest form found. Molecules are chosen to fill series, and some have never been made.", "series": ["The ions of MO2Cl, in the gas", "The ions of TaO2X, in the gas", "The ions of TaOₙCl, in the gas", "Ions by the loss of O from MO2Cl, in the gas", "Ions by the loss of O from TaO2X, in the gas", "Ions by the loss of Cl from MO2Cl, in the gas", "Ions by the loss of X from TaO2X, in the gas", "Ions by the loss of Cl from TaOₙCl, in the gas"], "method": {"program": "PySCF 2.15.1, with density fitting. Our own code converges most of its orbitals, by direct minimisation, moves the atoms, and does some of its sums in a faster order.", "structures": "Relaxed in ωB97X-D3(BJ) and def2-TZVP (def2-SVP on C and H past 12 atoms), with core potentials beyond Kr, and with diffuse s and p functions for an anion. Differences of its forces gave the harmonic vibrations. Hirshfeld's charges and spins rest on spherical, spin-restricted Hartree–Fock atoms in their ground configurations, with fractional fillings.", "search": "A neutral's shapes, conformers and spins were searched with the learned potential OrbMol-v2, and then with DFT. Each ion was relaxed in its likely spins, first in def2-SVP, from the neutral's structure, from forms that the potential proposed and, with up to 8 atoms, from stretched and bent ones. It's the lowest form that any start reached, even if its bonds changed. Other isomers weren't searched for, and may lie lower.", "energies": "Differences of single points on those structures, with all electrons and scalar relativity (X2C), in x2c-TZVPPall with diffuse s, p and d functions (on H, x2c-TZVPall with a diffuse s). Each electronic state is the lowest found in ωB97X-D3(BJ), and the other methods start from it. Open shells are unrestricted, and so is a singlet where that was found to lower it. The main method is ωB97M-V, whose VV10 term is added after convergence, and B2GP-PLYP is a double hybrid. Each species has the spin that is lowest in ωB97M-V, unless all three other functionals put another lower. PBE0, and r²SCAN more so, tend to spread a hole or an extra electron too widely, which makes such ions too stable. An anion counts only if it holds its electron, in ωB97M-V and at its own structure, since the energy of one that doesn't depends on the basis.", "CCSD(T)": "On BHandHLYP's determinant of the same state, in x2c-QZVPPall with diffuse s to f functions (on H, x2c-TZVPPall with diffuse s and p). The empty orbitals are cut to the natural ones with fillings over about 10⁻⁴, and MP2 adds the rest. The valence is correlated, with the outer core of groups 1 to 12 and the filled d shell of groups 13 and 14. It isn't extrapolated to a complete basis.", "shared_terms": "Every method's value includes the same spin–orbit shift, from two-component X2C with Boettger's screening, in a split-valence basis, with 30% exact and 70% non-collinear Slater exchange, whose spin part is scaled where a transition metal's spin would otherwise change. In tests that scaling itself lowered a state by up to 0.14 eV (2% of an ionisation energy), and which states had it isn't recorded. The shift can also miss much of a degenerate level's lowering, which matters most in small radicals of heavy metals. Adiabatic values and thresholds are for 0 K, with the same unscaled zero-point energies. Vertical ones have none. An affinity is positive where the anion lies below the neutral."}, "checks_against_measurements": ["On 24 measured vertical ionisation energies of transition metals' compounds (d⁰ and d¹⁰ halides and oxides, metallocenes and two carbonyls), ωB97M-V is off by a mean of 0.22 eV (2.3%), which passes the limit of 5% that was set beforehand, as do its trends. It had no case like this one, so this counts as unchecked.", "On 23 measured adiabatic ionisation energies of transition metals' compounds (small oxides, carbonyls, Cp compounds and three monofluorides), ωB97M-V is off by a mean of 0.22 eV (2.9%), which passes the limit of 5% that was set beforehand, as do its trends. It had no case like this one, so this counts as unchecked.", "On 36 measured adiabatic electron affinities of transition metals' compounds (mostly oxides and carbonyls, with only two halides), ωB97M-V is off by a mean of 0.20 eV (9.8%), which passes the limit of 12% that was set beforehand, as do its trends. It had no case like this one, so this counts as unchecked.", "On 14 measured vertical detachment energies (two thirds of them of metal halides' closed-shell anions), ωB97M-V is off by a mean of 0.13 eV (2.7%), but that is too few to judge. It gave no value for 1 more. Its mean signed error is -2.0%, and its largest is 0.22 eV. Its differences between related molecules are 17% off, and 5 of the 5 that are clearly not zero have the right sign. The other methods' mean errors are PBE0-D3(BJ) 11.1% on 14, r²SCAN-D4 15.0% on 14, B2GP-PLYP-D3(BJ) 5.4% on 14, CCSD(T) 1.2% on 14.", "On 16 measured thresholds of dissociative ionisation (of halomethanes, three hydrides and three carbonyls), ωB97M-V is off by a mean of 0.25 eV (2.1%), which passes the limit of 3% that was set beforehand, as do its trends. It had no case like this one, so this counts as unchecked.", "Vertical affinities and the other thresholds have no check of their own."], "check_of_the_search": "120 of these molecules, of up to 25 atoms, were drawn at random and calculated again from other starts, with twice the search. Of 63 main-group ones, 59 kept their ionisation energies and adiabatic affinity within 0.05 eV (about 0.5% of an ionisation energy), and in 1 a value changed by over 0.2 eV or only one search found the ion. Of 57 with a transition metal, 54 kept their ionisation energies and adiabatic affinity within 0.05 eV (about 0.5% of an ionisation energy), and in none a value changed by over 0.2 eV or only one search found the ion.", "check_in_a_second_code": "Psi4 1.11 repeated ωB97M-V's single points for 56 small molecules drawn at random, from its own first guess and with no search for the electronic state. Of 99 adiabatic ionisation energies and affinities, 88 agree within 0.02 eV (about 0.2% of an ionisation energy, or 1% of an affinity), and 9 differ by over 0.1 eV. In 8 of those Psi4's total energies are the higher, as they would be if it stopped in a higher state. The median difference is 0.3 meV. ", "doubts": ["Some of these results are doubtful; see the notes after them."], "ionisation": {"vertical_ionisation_energy": {"eV": {"ωB97M-V": 10.82, "PBE0-D3(BJ)": 10.62, "r²SCAN-D4": 10.51, "B2GP-PLYP-D3(BJ)": 11.08, "CCSD(T)": 10.87}, "agreement": "They agree on its sign, and span 0.57 eV (5% of ωB97M-V's).", "of_which_eV": {"spin–orbit": 0.0}}, "adiabatic_ionisation_energy": {"eV": {"ωB97M-V": 10.49, "PBE0-D3(BJ)": 10.33, "r²SCAN-D4": 10.25, "B2GP-PLYP-D3(BJ)": 10.63, "CCSD(T)": 10.55}, "agreement": "They agree on its sign, and span 0.38 eV (4% of ωB97M-V's).", "of_which_eV": {"zero-point": -0.02, "spin–orbit": 0.01}}, "the_ion's_relaxation_from_the_neutral's_structure_in_ωB97M-V_eV": -0.31, "the_orbital_that_is_emptied_in_ωB97M-V": {"percent_on": {"O 2p": 97}, "rms_radius_Å": 1.6, "without_that_electron_it_is_a": "doublet"}}, "attachment": {"vertical_electron_affinity": {"eV": {"ωB97M-V": 2.62, "PBE0-D3(BJ)": 2.64, "r²SCAN-D4": 2.64, "B2GP-PLYP-D3(BJ)": 2.52, "CCSD(T)": 2.59}, "agreement": "They agree on its sign, and span 0.12 eV (5% of ωB97M-V's).", "of_which_eV": {"spin–orbit": 0.01}}, "adiabatic_electron_affinity": {"eV": {"ωB97M-V": 2.77, "PBE0-D3(BJ)": 2.75, "r²SCAN-D4": 2.76, "B2GP-PLYP-D3(BJ)": 2.68, "CCSD(T)": 2.76}, "agreement": "They agree on its sign, and span 0.09 eV (3% of ωB97M-V's).", "of_which_eV": {"zero-point": 0.02, "spin–orbit": -0.02}}, "anion's_vertical_detachment_energy": {"eV": {"ωB97M-V": 2.98, "PBE0-D3(BJ)": 3.0, "r²SCAN-D4": 3.01, "B2GP-PLYP-D3(BJ)": 2.84, "CCSD(T)": 2.91}, "agreement": "They agree on its sign, and span 0.17 eV (6% of ωB97M-V's).", "of_which_eV": {"spin–orbit": 0.01}}, "the_ion's_relaxation_from_the_neutral's_structure_in_ωB97M-V_eV": -0.15, "the_extra_electron's_orbital_in_the_relaxed_anion_in_ωB97M-V": {"percent_on": {"Ta 5d": 50, "Ta 6s": 38, "O 2p": 4, "beyond the free atoms' filled and partly filled shells": 7}, "rms_radius_Å": 1.6, "without_that_electron_it_is_a": "singlet"}}, "breaking": {"a_threshold_is": "The least energy that an electron has to bring, for two parts at rest in their lowest forms. An ion can appear later than that, since no barrier or rate of breaking is calculated, and attachment happens only at the molecule's resonances, which aren't calculated either. A negative threshold means that the step gives out energy. To break a bond into neutrals or an ion pair, an electron usually has to excite the molecule first, which can take several eV more than the energy given. Only the breaks that are listed were calculated, and another, such as one within a ligand or the loss of H2 or HX, may need less.", "breaks": [{"parts": [{"species": "TaOCl", "name": "chlorooxotantalum", "spins": {"TaOCl": "singlet", "TaOCl⁺": "doublet", "TaOCl⁻": "doublet"}, "in_ωB97M-V_eV": {"adiabatic ionisation energy": 7.93, "adiabatic electron affinity": 1.77}}, {"species": "O", "name": "oxygen atom", "spins": {"O": "triplet", "O⁺": "quartet", "O⁻": "doublet"}, "in_ωB97M-V_eV": {"adiabatic ionisation energy": 13.79, "adiabatic electron affinity": 1.47}}], "thresholds": [{"bond dissociation energy at 0 K": "TaO2Cl → TaOCl + O", "eV": {"ωB97M-V": 6.86, "PBE0-D3(BJ)": 6.85, "r²SCAN-D4": 7.09, "B2GP-PLYP-D3(BJ)": 7.12, "CCSD(T)": 7.0}, "agreement": "They agree on its sign, and span 0.27 eV (4% of ωB97M-V's).", "of_which_eV": {"zero-point": -0.09}}, {"dissociative ionisation": "e⁻ + TaO2Cl → TaOCl⁺ + O + 2 e⁻", "eV": {"ωB97M-V": 14.82, "PBE0-D3(BJ)": 14.71, "r²SCAN-D4": 14.95, "B2GP-PLYP-D3(BJ)": 14.91, "CCSD(T)": 14.89}, "agreement": "They agree on its sign, and span 0.24 eV (2% of ωB97M-V's).", "of_which_eV": {"zero-point": -0.08, "spin–orbit": 0.03}, "dissociation_energy_of_TaO2Cl⁺_into_these_in_ωB97M-V_eV": 4.33}, {"dissociative ionisation": "e⁻ + TaO2Cl → TaOCl + O⁺ + 2 e⁻", "eV": {"ωB97M-V": 20.65, "PBE0-D3(BJ)": 20.67, "r²SCAN-D4": 20.77, "B2GP-PLYP-D3(BJ)": 20.77, "CCSD(T)": 20.5}, "agreement": "They agree on its sign, and span 0.27 eV (1% of ωB97M-V's).", "of_which_eV": {"zero-point": -0.09}, "dissociation_energy_of_TaO2Cl⁺_into_these_in_ωB97M-V_eV": 10.16}, {"dissociative attachment": "e⁻ + TaO2Cl → TaOCl⁻ + O", "eV": {"ωB97M-V": 4.96, "PBE0-D3(BJ)": 5.05, "r²SCAN-D4": 5.3, "B2GP-PLYP-D3(BJ)": 5.26, "CCSD(T)": 5.05}, "agreement": "They agree on its sign, and span 0.34 eV (7% of ωB97M-V's).", "of_which_eV": {"zero-point": -0.1, "spin–orbit": -0.14}, "dissociation_energy_of_TaO2Cl⁻_into_these_in_ωB97M-V_eV": 7.73}, {"dissociative attachment": "e⁻ + TaO2Cl → TaOCl + O⁻", "eV": {"ωB97M-V": 5.39, "PBE0-D3(BJ)": 5.48, "r²SCAN-D4": 5.6, "B2GP-PLYP-D3(BJ)": 5.74, "CCSD(T)": 5.61}, "agreement": "They agree on its sign, and span 0.35 eV (6% of ωB97M-V's).", "of_which_eV": {"zero-point": -0.09}, "dissociation_energy_of_TaO2Cl⁻_into_these_in_ωB97M-V_eV": 8.18}, {"ion pair": "e⁻ + TaO2Cl → TaOCl⁺ + O⁻ + e⁻", "eV": {"ωB97M-V": 13.36, "PBE0-D3(BJ)": 13.34, "r²SCAN-D4": 13.46, "B2GP-PLYP-D3(BJ)": 13.54, "CCSD(T)": 13.49}, "agreement": "They agree on its sign, and span 0.20 eV (1% of ωB97M-V's).", "of_which_eV": {"zero-point": -0.08, "spin–orbit": 0.03}}]}, {"parts": [{"species": "TaO2", "name": "tantalum dioxide", "spins": {"TaO2": "doublet", "TaO2⁺": "singlet", "TaO2⁻": "singlet"}, "in_ωB97M-V_eV": {"adiabatic ionisation energy": 8.6, "adiabatic electron affinity": 2.3}}, {"species": "Cl", "name": "chlorine atom", "spins": {"Cl": "doublet", "Cl⁺": "triplet", "Cl⁻": "singlet"}, "in_ωB97M-V_eV": {"adiabatic ionisation energy": 12.99, "adiabatic electron affinity": 3.59}}], "thresholds": [{"bond dissociation energy at 0 K": "TaO2Cl → TaO2 + Cl", "eV": {"ωB97M-V": 4.65, "PBE0-D3(BJ)": 4.51, "r²SCAN-D4": 4.58, "B2GP-PLYP-D3(BJ)": 4.56, "CCSD(T)": 4.54}, "agreement": "They agree on its sign, and span 0.14 eV (3% of ωB97M-V's).", "of_which_eV": {"zero-point": -0.04, "spin–orbit": -0.03}}, {"dissociative ionisation": "e⁻ + TaO2Cl → TaO2⁺ + Cl + 2 e⁻", "eV": {"ωB97M-V": 13.25, "PBE0-D3(BJ)": 13.23, "r²SCAN-D4": 13.32, "B2GP-PLYP-D3(BJ)": 13.12, "CCSD(T)": 13.09}, "agreement": "They agree on its sign, and span 0.23 eV (2% of ωB97M-V's).", "of_which_eV": {"zero-point": -0.03, "spin–orbit": -0.04}, "dissociation_energy_of_TaO2Cl⁺_into_these_in_ωB97M-V_eV": 2.76}, {"dissociative ionisation": "e⁻ + TaO2Cl → TaO2 + Cl⁺ + 2 e⁻", "eV": {"ωB97M-V": 17.64, "PBE0-D3(BJ)": 17.48, "r²SCAN-D4": 17.61, "B2GP-PLYP-D3(BJ)": 17.44, "CCSD(T)": 17.44}, "agreement": "They agree on its sign, and span 0.20 eV (1% of ωB97M-V's).", "of_which_eV": {"zero-point": -0.04, "spin–orbit": 0.0}, "dissociation_energy_of_TaO2Cl⁺_into_these_in_ωB97M-V_eV": 7.15}, {"dissociative attachment": "e⁻ + TaO2Cl → TaO2⁻ + Cl", "eV": {"ωB97M-V": 2.35, "PBE0-D3(BJ)": 2.45, "r²SCAN-D4": 2.66, "B2GP-PLYP-D3(BJ)": 2.41, "CCSD(T)": 2.13}, "agreement": "They agree on its sign, and span 0.53 eV (23% of ωB97M-V's).", "of_which_eV": {"zero-point": -0.05, "spin–orbit": -0.02}, "dissociation_energy_of_TaO2Cl⁻_into_these_in_ωB97M-V_eV": 5.12}, {"dissociative attachment": "e⁻ + TaO2Cl → TaO2 + Cl⁻", "eV": {"ωB97M-V": 1.07, "PBE0-D3(BJ)": 0.99, "r²SCAN-D4": 1.01, "B2GP-PLYP-D3(BJ)": 1.05, "CCSD(T)": 1.02}, "agreement": "They agree on its sign, and span 0.08 eV (7% of ωB97M-V's).", "of_which_eV": {"zero-point": -0.04, "spin–orbit": 0.01}, "dissociation_energy_of_TaO2Cl⁻_into_these_in_ωB97M-V_eV": 3.84}, {"ion pair": "e⁻ + TaO2Cl → TaO2⁺ + Cl⁻ + e⁻", "eV": {"ωB97M-V": 9.66, "PBE0-D3(BJ)": 9.71, "r²SCAN-D4": 9.75, "B2GP-PLYP-D3(BJ)": 9.61, "CCSD(T)": 9.57}, "agreement": "They agree on its sign, and span 0.18 eV (2% of ωB97M-V's).", "of_which_eV": {"zero-point": -0.03, "spin–orbit": 0.0}}]}], "notes": ["In ωB97M-V the lowest dissociative ionisation here is e⁻ + TaO2Cl → TaO2⁺ + Cl + 2 e⁻, at 13.25 eV. It's the lowest in the other methods too.", "In ωB97M-V the lowest dissociative attachment here is e⁻ + TaO2Cl → TaO2 + Cl⁻, at 1.07 eV. It's the lowest in the other methods too."]}, "structures": [{"species": "TaO2Cl", "spin": "singlet", "starts_relaxed": {"by the learned potential": 16, "by DFT": 5}, "in_ωB97X-D3(BJ)": {"parts": [{"part": "Ta", "count": 1, "Hirshfeld_charge_e": 0.98}, {"part": "O", "count": 2, "distances_Å": {"Ta–O": 1.723}, "Hirshfeld_charge_e": -0.4}, {"part": "Cl", "count": 1, "distances_Å": {"Ta–Cl": 2.319}, "Hirshfeld_charge_e": -0.17}], "angles_degrees": {"Cl–Ta–O": [113], "O–Ta–O": [108]}, "zero_point_energy_eV": 0.189, "harmonic_wavenumbers_cm⁻¹": "144 174 326 412 968 1032", "atoms_Å": "Ta 0.000 0.000 0.000; O 0.530 -1.572 -0.465; O -1.285 0.453 -1.054; Cl 1.719 1.555 0.028"}}, {"species": "TaO2Cl⁺", "spin": "doublet", "⟨S²⟩_in_ωB97M-V": 0.77, "starts_relaxed": {"by the learned potential": 20, "by DFT": 8}, "in_ωB97X-D3(BJ)": {"parts": [{"part": "Ta", "count": 1, "Hirshfeld_charge_e": 1.24, "Hirshfeld_spin": -0.08}, {"part": "O", "count": 1, "distances_Å": {"Ta–O": 1.686}, "Hirshfeld_charge_e": -0.2, "Hirshfeld_spin": 0.23}, {"part": "O", "count": 1, "distances_Å": {"Ta–O": 1.841}, "Hirshfeld_charge_e": -0.07, "Hirshfeld_spin": 0.85}, {"part": "Cl", "count": 1, "distances_Å": {"Ta–Cl": 2.224}, "Hirshfeld_charge_e": 0.03, "Hirshfeld_spin": 0.0}], "angles_degrees": {"Cl–Ta–O": [108], "O–Ta–O": [97]}, "zero_point_energy_eV": 0.167, "harmonic_wavenumbers_cm⁻¹": "159 195 227 470 611 1033", "atoms_Å": "Ta 0.000 0.000 0.000; O 0.430 -1.529 -0.566; O -1.142 0.447 -1.373; Cl 1.795 1.305 -0.149"}}, {"species": "TaO2Cl⁻", "spin": "doublet", "⟨S²⟩_in_ωB97M-V": 0.75, "starts_relaxed": {"by the learned potential": 20, "by DFT": 8}, "in_ωB97X-D3(BJ)": {"parts": [{"part": "Ta", "count": 1, "Hirshfeld_charge_e": 0.39, "Hirshfeld_spin": 0.98}, {"part": "O", "count": 2, "distances_Å": {"Ta–O": 1.762}, "Hirshfeld_charge_e": -0.53, "Hirshfeld_spin": 0.0}, {"part": "Cl", "count": 1, "distances_Å": {"Ta–Cl": 2.407}, "Hirshfeld_charge_e": -0.33, "Hirshfeld_spin": 0.02}], "angles_degrees": {"Cl–Ta–O": [118], "O–Ta–O": [112]}, "zero_point_energy_eV": 0.168, "harmonic_wavenumbers_cm⁻¹": "94 146 276 354 889 957", "atoms_Å": "Ta 0.000 0.000 0.000; O 0.252 -1.682 0.458; O -1.711 0.414 -0.070; Cl 1.538 1.651 0.838"}}], "notes_on_the_results": {"doubts": ["The methods disagree on the spin of TaOCl: the triplet is lower in PBE0-D3(BJ), by up to 0.03 eV. The relaxed TaOCl is taken as the singlet in every method.", "In ωB97M-V, TaOCl is a mixture of spins (⟨S²⟩ is 0.64, against 0.00 for a pure singlet), and no energy is corrected for that.", "The run of TaOCl with spin–orbit coupling didn't converge in its own spin, so its values lack that shift.", "In the reference determinant of B2GP-PLYP-D3(BJ), TaO2Cl⁺ at the neutral's structure is a mixture of spins (⟨S²⟩ is 0.90, against 0.75 for a pure doublet), which makes B2GP-PLYP-D3(BJ) less sure."]}, "run_times": ["search over shapes, conformers and spins, with the learned potential OrbMol-v2, 3 runs (3 to 4 atoms): 11 to 16 s each on 4 vCPUs (AMD EPYC).", "ωB97X-D3(BJ) relaxations of a neutral species, with its vibrations, and its single points in four functionals and with spin–orbit coupling, and its ions at that structure, its Hartree–Fock orbitals and its dipole in small fields, in PySCF, 5 runs (1 to 4 atoms): 20 to 818 s each on 4 vCPUs (AMD EPYC).", "CCSD(T) in a quadruple-zeta basis, in PySCF, 12 runs (3 to 4 atoms): 43 to 970 s each on 8 vCPUs (AMD EPYC, Intel Xeon).", "search over the ions' shapes, conformers and spins, with the learned potential OrbMol-v2, 3 runs (3 to 4 atoms): 19 to 21 s each on 4 vCPUs (AMD EPYC).", "ωB97X-D3(BJ) relaxations of a cation, with its vibrations, and its single points in four functionals and with spin–orbit coupling, in PySCF, 5 runs (1 to 4 atoms): 7 to 518 s each on 4 vCPUs (AMD EPYC).", "ωB97X-D3(BJ) relaxations of an anion, with its vibrations, and its single points in four functionals and with spin–orbit coupling, in PySCF, 5 runs (1 to 4 atoms): 10 to 565 s each on 4 vCPUs (AMD EPYC).", "CCSD(T) in a quadruple-zeta basis, in PySCF, 6 runs (1 atoms): 5 to 10 s each on 4 vCPUs (AMD EPYC)."]}